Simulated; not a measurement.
{"formula": "CsBiGeI6", "space_group": "P312", "property": "effective masses", "method": {"name": "r²SCAN+rVV10 without spin–orbit coupling or phonons, as the bare bands' conductivity masses, averaged over each edge's carriers at 300 K", "program": "The DFT code and BoltzTraP2 26.3.1"}, "notes": ["A carrier's mass is the harmonic mean over directions.", "The distance to the next band is the least at one k-point, among the states within 0.1 eV of the edge.", "A density-of-states mass gives the effective density of states at 300 K, and can lie under the conductivity mass where a band isn't parabolic.", "Spin–orbit coupling on its heavy atoms can change the masses markedly.", "Coordinates of k are in the reciprocal axes of the conventional cell.", "The remaining notes are on the crystal's structure and ground state.", "Without spin–orbit coupling, the gap in r²SCAN+rVV10 of a compound of Pb, Bi or Po can be far wider than the real one, as it is in PbTe and Bi₂Te₃.", "With spin–orbit coupling a gap in r²SCAN+rVV10 is usually too narrow, so it needn't be nearer the real one than the gap without."], "caution": "Some of these results are doubtful; see the notes after them.", "values": {"electron_mass_mₑ": 2.0, "electron_masses_by_direction_mₑ": {"in the ab plane": 2.0, "along c": 2.2}, "electron_density_of_states_mass_mₑ": 1.6, "effective_density_of_conduction_states_at_300_K_per_cm3": 5.1e+19, "conduction_bottom_at": "A", "distance_to_the_next_conduction_band_eV": 0.08, "hole_mass_mₑ": 18, "hole_masses_by_direction_mₑ": {"in the ab plane": 20, "along c": 15}, "hole_density_of_states_mass_mₑ": 19, "effective_density_of_valence_states_at_300_K_per_cm3": 2.1e+21, "valence_top_at": "near k = (0.2, 0.07, 0.5)", "distance_to_the_next_valence_band_eV": 0.39}, "structure": {"cell": {"a": 7.752, "c": 8.465}, "sites": [["Cs", "1a", 0, 0, 0], ["Bi", "1d", "1/3", "2/3", 0.5], ["Ge", "1f", "2/3", "1/3", 0.5], ["I", "6l", 0.372, 0.0083, 0.7111]], "relaxed_in": "r²SCAN+rVV10", "starting_structure": "a calculated one from the Alexandria database"}, "ground_state": {"method": "r²SCAN+rVV10", "program": "dft", "energy_above_hull_meV_per_atom": 63, "magnetic_order": "none"}, "notes_on_the_results": {"on_the_method": {"known_error": "We have no test on bands as narrow as its holes', whose masses depend strongly on the functional, and whose real carriers often hop as small polarons."}}, "run_times": {"this_property": ["r²SCAN+rVV10 single point with band energies, 2 runs (9 atoms, 3×3×3 k-mesh): 18 s (bands at 1 k-point) and 38 s (bands at 24 k-points) on 4 vCPUs (Intel Xeon).", "r²SCAN+rVV10 single point with band energies, 4 runs (9 atoms, 3×3×3 k-mesh): from 27 s (bands at 97 k-points) to 75 s (bands at 320 k-points) on 16 vCPUs (Intel Xeon), summing to 3.4 min.", "BoltzTraP2, band interpolation and Boltzmann transport (9 atoms, 5 bands, 228 irreducible k-points): 3 s on 4 vCPUs (AMD EPYC).", "Together these used 59 vCPU-minutes."]}}